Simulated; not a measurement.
{"film": "amorphous In–Ga–Zn oxide (In:Ga:Zn = 3:2:1)", "defect": "one added H", "series": "Added H atoms in amorphous In–Ga–Zn oxide (In:Ga:Zn = 3:2:1), from site to site", "method": "Plane-wave PAW DFT in our DFT code, at the one k-point (¼, ¼, ¼) and at the film's own fixed lattice. r²SCAN found the structures, with the middle of a smooth cutoff at 330 eV in the searches and then at 540 eV. HSE06, DD-PBE0 and HISS are single points at those structures, at 510 eV. DD-PBE0 has 1/ε∞ = 0.267 of exact exchange, by the film's calculated ε∞, and HISS is a double range-separated hybrid. An even number of electrons was relaxed without spin, and then tested for a lower magnetic state in r²SCAN, but in the hybrids only at saddles with a narrow gap. \"HSE06, relaxed\" is no single point, but has each structure converged again in HSE06. At each charge DFT relaxed starting structures about the site, and for a full shell that stayed there a learned potential proposed more. The lowest form at the site was taken, which needn't be the lowest in the cell. Where hops were searched, it then settled, step by step, into any lower minimum that it reaches with its electrons kept, either over less than 0.2 eV or, if that minimum is no hop away, by a way no higher than its lowest hop. Values are for the settled form unless they say otherwise. H was searched throughout one sphere, of radius 3.5 Å about an O, so its forms lie at different places. At +1 it's a hydroxyl. At −1 it was searched as H⁻ on metal, and separately as a hydroxyl beside two electrons that metals trap within 4.2 Å of the H, and a level takes the lower of those in each method unless it says otherwise. That second search mostly began by drawing two metals together as the O between them made way. It had no learned potential, hops or settling, so how fast its form arises is unknown, and charge 0 wasn't started from it. A hop moves an O or H by over 1.5 Å to another site, or changes what an H is bonded to. It keeps any trapped electrons at every minimum and saddle on its way, and in r²SCAN has a barrier back of at least 0.15 eV. Its barrier is r²SCAN's highest saddle over the start, with no zero-point energy or correction for images. Where it has several, those within 0.1 eV of that one were tested too, and some lower ones, as where its prefactor is large. Its rate adds the waiting time over any of them that lengthens the wait by a quarter or more in some method. An untested one may still be the slowest. A rate is along that one way, and counts no time in any minimum but the start. A hop's end may fall further. A single hop may be undone, so these aren't the activation energies of diffusion. Climbing-image nudged elastic bands (NEBs) ran towards the likeliest neighbouring minima. A saddle was sought at each hump, and any that converged was relaxed down both sides, until saddles, or NEBs with no hump, joined the two ends, or a few rounds had run. The lowest hops found are given, with each sort of end in turn. Rates are from harmonic transition-state theory with quantum modes and no thermal expansion, times Skodje and Truhlar's tunnelling factor for a parabolic barrier. A prefactor is one saddle's rate divided by exp(−barrier/kT), so it includes the zero-point energy, which the barrier leaves out. Every method's rate has r²SCAN's prefactor, in which any other mode within 15 cm⁻¹ of zero counts as 15. The modes are the whole cell's, at the lower cutoff. Structures and charges are r²SCAN's. In, Ga and Zn count as bonded to O within 2.65, 2.35 and 2.5 Å, and to H within 2.45, 2.2 and 2.25. A bond to O is broken or made if it passes that by 0.15 Å on both sides. Coordinates are in Å from the O, the vacant site, the H or the middle of two H.", "film's_making": "The film is modelled by 8 cubic, periodic and stoichiometric cells of 174 atoms, with no surface and no hydrogen of their own. A learned potential cooled each from a melt, at 10 K/ps from 1,900 to 700 K, at no pressure. r²SCAN relaxed the cells to zero pressure, though a cube keeps a shear stress of about 1 GPa, and aged them: it put a vacancy (neutral, and +2) or a proton at each O, or a hydride beside each metal atom, relaxed, undid that and relaxed again, and kept any form that was over 0.04 eV lower with no O–O or metal–metal bond. A wider search can still find lower ones. A sputtered or ALD film isn't made so, and its structure may differ.", "known_errors": "At 34 sites r²SCAN's search was repeated with twice the effort and another seed. Of their 50 lowest barriers, 37 stayed within 0.05 eV. The rest moved by a median of 24%, and three several-fold, mostly as the defect began in another form. At the full cutoff and with opposite finite differences, 12 hops' r²SCAN prefactors moved by 0.08 of a decade (root mean square; 20%), but the harmonic approximation itself wasn't tested. Converged again in cells eight times as large, in r²SCAN at the lower cutoff, 61 barriers moved by 0.10 eV (root mean square; 12% of their mean), and most where the defect rearranges the film widely. Nine more had saddles whose filled level lay over r²SCAN's conduction edge or within 0.3 eV of it, and at least four of those ionised. Even with their electrons kept at the defect, the nine fell by 25% on average (17% in HSE06 at those structures), and two by over 75%. At the same structures, 31 r²SCAN barriers differed in VASP by 0.05 eV (root mean square; 6%). Against the RPA at the same structures, 36 barriers of defects with H were on average 12% lower in r²SCAN, and 7 to 8% in HSE06 and DD-PBE0, while HISS's scattered by 12%. For 24 of bare vacancies, the root mean square difference was 5% in HSE06 and DD-PBE0, 10% in r²SCAN and 14% in HISS. ", "lab_check": "We found no measurement of single hops in a film, or of H⁻'s, so only H⁺'s long-range diffusion was tested. For H⁺ in crystalline In₂O₃, HSE06's diffusivity at 450 °C was 6 times the measured one, within our bar of 30 times, but its activation energy was 44% (0.21 eV) too high, which misses our bar of 25%. In amorphous InGaZnO₄, HSE06's diffusivity (a geometric mean of eight cells) was off from four measured ones by a factor of 12 (from the logarithms' root mean square), within the bar of 30, being about 12 times too low at 100 °C and 19 times too high at 400. Its activation energy was 54% (0.44 eV) over the slope through those four, which misses the bar of 25%, and the other methods' were 46 to 68% over. The search was widened after the first comparison, in which HSE06 had a factor of 14 and 61%. The four are from one study, by way of a later paper's figure, of films rich in H whose ratio we took to be 1:1:1, and don't lie on one line: deuterium's slope up to 200 °C is 0.89 eV, and H's from 300 °C is 1.29. In crystalline ZnO, where we set no bar as measured slopes disagree, HSE06's diffusivity at 300 °C was about 85 times two measured ones, which traps may lower. Models of films' anneals and transistors' drift that were built on like calculations have missed their tests against measurements.", "cell": {"atoms": "In36 Ga24 Zn12 O102", "side_Å": 13.09, "film's_density_g/cm³": 6.15}, "site": "cell 6, site 118, an O that was chosen at random, apart from its cell's others", "charges": [{"charge": "+1", "start": {"hydrogen_is": "a hydroxyl", "hydrogen": [{"nearest_O_Å": 0.969, "next_O_Å": 2.05, "between_those_O_Å": 2.67, "nearest_O's_metals": "Zn at 2.03 Å (4 O), In at 2.23 Å (5 O), In at 2.24 Å (6 O)", "Bader_charge_e": 0.57}]}, "search": "16 relaxations at neighbouring places, 33 NEBs and 44 saddles", "hops": [{"hop": "the proton moves to another O", "saddles_on_the_way": 1, "H_moves_Å": [1.82], "film's_change": {"furthest_move": "Zn by 0.48 Å", "bonds_broken": "1 In–O"}, "saddle": {"its_unstable_mode_moves_most": "H", "hydrogen": [{"nearest_O_Å": 1.136, "next_O_Å": 1.28, "between_those_O_Å": 2.4, "nearest_O's_metals": "Zn at 1.99 Å (4 O), In at 2.12 Å (6 O), In at 2.21 Å (5 O)", "Bader_charge_e": 0.6}], "atoms_within_3.5_Å_of_the_moving_H_xyz": "H 0.00 0.00 0.00; O 0.18 1.12 0.09; O -0.12 -1.21 -0.39; In -0.16 0.89 -1.99; In 1.83 0.48 1.42; In -1.16 -1.57 1.39; O 0.25 -0.36 2.44; O 2.69 -0.43 -0.25; In 1.67 -2.28 -0.90; Zn -0.68 2.80 0.70; O -2.57 0.32 -1.49; O 1.78 1.84 -2.15; O -2.44 2.20 1.14", "imaginary_wavenumber_cm⁻¹": 509}, "end": {"hydrogen_is": "a hydroxyl", "hydrogen": [{"nearest_O_Å": 1.006, "next_O_Å": 1.54, "between_those_O_Å": 2.54, "nearest_O's_metals": "In at 2.12 Å (5 O), In at 2.15 Å (7 O)", "Bader_charge_e": 0.6}]}, "end_over_the_start_eV": {"r²SCAN": 0.34, "HSE06": 0.25, "DD-PBE0": 0.25, "HISS": 0.19, "HSE06, relaxed": 0.27}, "barrier_eV": {"r²SCAN": 0.51, "HSE06": 0.45, "DD-PBE0": 0.45, "HISS": 0.44, "HSE06, relaxed": 0.46}, "barrier's_range_across_methods": {"eV": 0.07, "percent_of_their_mean": 15}, "zero-point_change_eV": -0.1, "rates": {"100 °C": {"prefactor_THz": 170.0, "log10_of_the_rate_per_second": {"r²SCAN": 7.4, "HSE06": 8.1, "DD-PBE0": 8.1, "HISS": 8.3, "HSE06, relaxed": 7.9}, "range_in_decades": 0.9, "H's_rate_over_D's": 3.5}, "250 °C": {"prefactor_THz": 67.0, "log10_of_the_rate_per_second": {"r²SCAN": 9.0, "HSE06": 9.5, "DD-PBE0": 9.5, "HISS": 9.6, "HSE06, relaxed": 9.3}, "range_in_decades": 0.7, "H's_rate_over_D's": 2.5}, "400 °C": {"prefactor_THz": 41.0, "log10_of_the_rate_per_second": {"r²SCAN": 9.8, "HSE06": 10.2, "DD-PBE0": 10.2, "HISS": 10.3, "HSE06, relaxed": 10.1}, "range_in_decades": 0.5, "H's_rate_over_D's": 2.1}}}, {"hop": "the proton moves to another O", "saddles_on_the_way": 2, "at_the_highest": "H turns on its O", "H_moves_Å": [2.63], "film's_change": {"furthest_move": "Zn by 0.77 Å", "move_over_0.5_Å": "1 Zn", "bonds_broken": "1 Ga–O and 1 Zn–O", "bonds_made": "1 Zn–O"}, "saddle": {"its_unstable_mode_moves_most": "H", "hydrogen": [{"nearest_O_Å": 0.959, "next_O_Å": 2.21, "between_those_O_Å": 3.0, "nearest_O's_metals": "In at 2.12 Å (5 O), In at 2.13 Å (6 O)", "Bader_charge_e": 0.58}], "atoms_within_3.5_Å_of_the_moving_H_xyz": "H 0.00 0.00 0.00; O 0.58 -0.68 -0.34; O -2.08 0.20 0.72; Zn -1.05 1.82 0.97; O 0.13 1.83 -1.65; O 0.79 2.18 1.26; In 0.17 -1.41 -2.29; In 2.14 -1.53 0.82; O 0.68 -2.50 1.90; Ga 1.77 1.43 -2.37; Zn 1.03 3.16 -0.40; O 2.08 -0.36 -2.65; O -2.19 -1.77 -1.95; In -3.33 -0.18 -0.89; O 0.27 -3.29 -1.13", "imaginary_wavenumber_cm⁻¹": 516}, "end": {"hydrogen_is": "a hydroxyl", "hydrogen": [{"nearest_O_Å": 1.022, "next_O_Å": 1.54, "between_those_O_Å": 2.56, "nearest_O's_metals": "Ga at 1.90 Å (4 O), Zn at 2.05 Å (5 O), Zn at 2.20 Å (5 O)", "Bader_charge_e": 0.61}]}, "end_over_the_start_eV": {"r²SCAN": 0.23, "HSE06": 0.26, "DD-PBE0": 0.27, "HISS": 0.31, "HSE06, relaxed": 0.27}, "barrier_eV": {"r²SCAN": 0.52, "HSE06": 0.55, "DD-PBE0": 0.55, "HISS": 0.58, "HSE06, relaxed": 0.56}, "barrier's_range_across_methods": {"eV": 0.05, "percent_of_their_mean": 10}, "zero-point_change_eV": -0.06, "rates": {"100 °C": {"prefactor_THz": 150.0, "log10_of_the_rate_per_second": {"r²SCAN": 7.1, "HSE06": 6.7, "DD-PBE0": 6.7, "HISS": 6.4, "HSE06, relaxed": 6.6}, "range_in_decades": 0.7, "H's_rate_over_D's": 1.7}, "250 °C": {"prefactor_THz": 120.0, "log10_of_the_rate_per_second": {"r²SCAN": 9.0, "HSE06": 8.8, "DD-PBE0": 8.8, "HISS": 8.5, "HSE06, relaxed": 8.7}, "range_in_decades": 0.5, "H's_rate_over_D's": 1.5}, "400 °C": {"prefactor_THz": 110.0, "log10_of_the_rate_per_second": {"r²SCAN": 10.1, "HSE06": 9.9, "DD-PBE0": 9.9, "HISS": 9.7, "HSE06, relaxed": 9.8}, "range_in_decades": 0.4, "H's_rate_over_D's": 1.4}}}, {"hop": "the proton moves to another O", "saddles_on_the_way": 3, "H_moves_Å": [2.77], "film's_change": {"furthest_move": "O by 0.53 Å", "move_over_0.5_Å": "1 O"}, "saddle": {"its_unstable_mode_moves_most": "H", "hydrogen": [{"nearest_O_Å": 1.19, "next_O_Å": 1.28, "between_those_O_Å": 2.41, "nearest_O's_metals": "Ga at 1.83 Å (4 O), Zn at 1.99 Å (5 O), Zn at 2.09 Å (4 O)", "Bader_charge_e": 0.59}], "atoms_within_3.5_Å_of_the_moving_H_xyz": "H 0.00 0.00 0.00; O -0.13 0.99 0.65; O -0.38 -1.08 -0.56; Zn -1.85 0.29 -0.31; Ga 1.25 0.86 1.85; O -1.14 1.17 -1.92; In 0.96 -2.30 0.55; O 2.01 -0.72 1.46; Zn -0.08 2.58 -0.54; Ga 0.54 0.80 -2.66; O 1.48 1.98 -1.55; O 0.92 -0.99 -2.98; In -0.95 -2.03 -2.50; O -3.36 -0.55 0.35", "imaginary_wavenumber_cm⁻¹": 943}, "end": {"hydrogen_is": "a hydroxyl", "hydrogen": [{"nearest_O_Å": 0.986, "next_O_Å": 1.91, "between_those_O_Å": 2.71, "nearest_O's_metals": "Ga at 1.87 Å (4 O), Zn at 2.05 Å (5 O), Zn at 2.22 Å (4 O)", "Bader_charge_e": 0.59}]}, "end_over_the_start_eV": {"r²SCAN": 0.87, "HSE06": 0.85, "DD-PBE0": 0.85, "HISS": 0.83, "HSE06, relaxed": 0.85}, "barrier_eV": {"r²SCAN": 1.05, "HSE06": 1.07, "DD-PBE0": 1.08, "HISS": 1.12, "HSE06, relaxed": 1.09}, "barrier's_range_across_methods": {"eV": 0.06, "percent_of_their_mean": 6}, "zero-point_change_eV": -0.12, "rates": {"100 °C": {"prefactor_THz": 610.0, "log10_of_the_rate_per_second": {"r²SCAN": 0.5, "HSE06": 0.3, "DD-PBE0": 0.2, "HISS": -0.3, "HSE06, relaxed": 0.1}, "range_in_decades": 0.8, "H's_rate_over_D's": 4.2}, "250 °C": {"prefactor_THz": 190.0, "log10_of_the_rate_per_second": {"r²SCAN": 4.1, "HSE06": 4.0, "DD-PBE0": 3.9, "HISS": 3.5, "HSE06, relaxed": 3.8}, "range_in_decades": 0.6, "H's_rate_over_D's": 2.9}, "400 °C": {"prefactor_THz": 100.0, "log10_of_the_rate_per_second": {"r²SCAN": 6.1, "HSE06": 6.0, "DD-PBE0": 5.9, "HISS": 5.6, "HSE06, relaxed": 5.9}, "range_in_decades": 0.5, "H's_rate_over_D's": 2.3}}}]}, {"charge": "−1", "start": {"hydrogen_is": "H on metal", "hydrogen": [{"nearest_O_Å": 2.557, "its_metals": "Zn at 1.64 Å (3 O), In at 1.86 Å (5 O)", "Bader_charge_e": -0.44}]}, "search": "22 relaxations at neighbouring places, 13 NEBs and 21 saddles", "ionising": "It can give electrons to the conduction band, as it becomes a hydroxyl. In r²SCAN the lowest such way found has its top 0.83 eV over the start. That is only an upper bound, and has no rate, since the band lies well over its true edge at this k-point.", "hops": [{"hop": "H moves among the metals", "saddles_on_the_way": 2, "at_the_highest": "a rearrangement on the way", "H_moves_Å": [2.81], "film's_change": {"furthest_move": "O by 1.80 Å", "move_over_0.5_Å": "10 O, 1 Zn, 1 In and 1 Ga", "bonds_broken": "9 In–O and 2 Ga–O", "bonds_made": "4 In–O, 2 Ga–O and 2 Zn–O"}, "saddle": {"its_unstable_mode_moves_most": "O", "hydrogen": [{"nearest_O_Å": 2.589, "its_metals": "In at 1.78 Å (5 O)", "Bader_charge_e": -0.41}], "moving_O's_metals": "Zn at 1.93 Å (4 O), In at 2.16 Å (5 O), In at 2.19 Å (6 O)", "atoms_within_3.5_Å_of_the_moving_O_xyz": "O 0.00 0.00 0.00; Zn -0.36 1.85 -0.43; In 2.15 -0.21 0.09; In -0.62 -2.10 -0.03; O 1.21 -1.83 1.36; O -2.28 1.68 -0.27; O 0.18 -2.03 -1.99; In -0.10 -0.88 2.80; H 2.70 1.32 -0.62; In 0.01 -0.27 -3.16; O 0.83 3.11 0.52; O -1.69 -2.02 1.99; O -1.67 0.80 2.93", "imaginary_wavenumber_cm⁻¹": 92}, "end": {"hydrogen_is": "H on metal", "hydrogen": [{"nearest_O_Å": 2.591, "its_metals": "In at 1.76 Å (5 O)", "Bader_charge_e": -0.39}]}, "end_over_the_start_eV": {"r²SCAN": 0.47, "HSE06": 0.42, "DD-PBE0": 0.41, "HISS": 0.35, "HSE06, relaxed": 0.36}, "barrier_eV": {"r²SCAN": 0.82, "HSE06": 0.74, "DD-PBE0": 0.73, "HISS": 0.64, "HSE06, relaxed": 0.73}, "barrier's_range_across_methods": {"eV": 0.18, "percent_of_their_mean": 24}, "zero-point_change_eV": 0.0, "other_saddles_that_slow_it": [{"over_r²SCAN's_highest_eV": {"r²SCAN": -0.02, "HSE06": 0.07, "DD-PBE0": 0.09, "HISS": 0.27}, "imaginary_wavenumber_cm⁻¹": 118, "zero-point_change_eV": -0.05, "prefactor_THz": {"100 °C": 46.0, "250 °C": 39.0, "400 °C": 36.0}}], "rates": {"100 °C": {"prefactor_THz": 19.0, "log10_of_the_rate_per_second": {"r²SCAN": 2.1, "HSE06": 2.6, "DD-PBE0": 2.5, "HISS": 1.3, "HSE06, relaxed": 2.7}, "range_in_decades": 1.4, "H's_rate_over_D's": 1.1}, "250 °C": {"prefactor_THz": 20.0, "log10_of_the_rate_per_second": {"r²SCAN": 5.3, "HSE06": 5.6, "DD-PBE0": 5.6, "HISS": 4.8, "HSE06, relaxed": 5.7}, "range_in_decades": 0.9, "H's_rate_over_D's": 1.1}, "400 °C": {"prefactor_THz": 21.0, "log10_of_the_rate_per_second": {"r²SCAN": 7.0, "HSE06": 7.3, "DD-PBE0": 7.3, "HISS": 6.7, "HSE06, relaxed": 7.4}, "range_in_decades": 0.7, "H's_rate_over_D's": 1.1}}, "notes": ["Its rates, and H's over D's (in r²SCAN), count the other saddle given too, while the barrier and the prefactor beside them are those of r²SCAN's highest alone. A height over it is from single points at both saddles, as the search left them, with spin tested only at a narrow gap. Relaxed HSE06 takes HSE06's."]}, {"hop": "H moves among the metals", "saddles_on_the_way": 1, "H_moves_Å": [2.95], "film's_change": {"furthest_move": "O by 2.54 Å", "move_over_0.5_Å": "7 O and 1 Zn", "bonds_broken": "7 In–O and 1 Ga–O", "bonds_made": "5 In–O, 1 Ga–O and 2 Zn–O"}, "saddle": {"its_unstable_mode_moves_most": "O", "hydrogen": [{"nearest_O_Å": 2.278, "its_metals": "In at 1.72 Å (4 O), In at 2.38 Å (5 O)", "Bader_charge_e": -0.37}], "moving_O's_metals": "Zn at 1.94 Å (4 O), In at 2.09 Å (5 O), In at 2.32 Å (6 O)", "atoms_within_3.5_Å_of_the_moving_O_xyz": "O 0.00 0.00 0.00; Zn -0.36 1.89 -0.27; In 2.00 -0.45 0.42; In -0.78 -2.18 0.18; O 0.96 -1.97 1.59; O 0.12 -2.18 -1.71; O -2.28 1.67 0.01; In -0.15 -0.32 -2.82; H 1.42 0.37 -2.66; In -0.24 -0.98 3.10; O 0.81 3.14 0.69; O 2.96 -1.18 -1.30; O -2.30 -0.53 -2.53; O 3.00 1.20 1.26", "imaginary_wavenumber_cm⁻¹": 94}, "end": {"hydrogen_is": "H on metal", "hydrogen": [{"nearest_O_Å": 2.467, "its_metals": "In at 1.85 Å (5 O), In at 1.92 Å (5 O)", "Bader_charge_e": -0.46}]}, "end_over_the_start_eV": {"r²SCAN": 0.52, "HSE06": 0.45, "DD-PBE0": 0.44, "HISS": 0.36, "HSE06, relaxed": 0.46}, "barrier_eV": {"r²SCAN": 0.95, "HSE06": 0.95, "DD-PBE0": 0.96, "HISS": 1.04, "HSE06, relaxed": 0.95}, "barrier's_range_across_methods": {"eV": 0.1, "percent_of_their_mean": 10}, "zero-point_change_eV": -0.04, "rates": {"100 °C": {"prefactor_THz": 17.0, "log10_of_the_rate_per_second": {"r²SCAN": 0.4, "HSE06": 0.4, "DD-PBE0": 0.2, "HISS": -0.8, "HSE06, relaxed": 0.5}, "range_in_decades": 1.3, "H's_rate_over_D's": 1.1}, "250 °C": {"prefactor_THz": 15.0, "log10_of_the_rate_per_second": {"r²SCAN": 4.1, "HSE06": 4.0, "DD-PBE0": 3.9, "HISS": 3.1, "HSE06, relaxed": 4.1}, "range_in_decades": 0.9, "H's_rate_over_D's": 1.0}, "400 °C": {"prefactor_THz": 15.0, "log10_of_the_rate_per_second": {"r²SCAN": 6.1, "HSE06": 6.0, "DD-PBE0": 6.0, "HISS": 5.4, "HSE06, relaxed": 6.1}, "range_in_decades": 0.7, "H's_rate_over_D's": 1.0}}}]}], "note_on_the_runs": "A run of rough relaxations has up to four, with the time of all and the steps of the longest.", "run_times": ["rough r²SCAN relaxations of a search, in our DFT code, 10 runs (175 atoms): 105 to 529 s each on 8 vCPUs (AMD EPYC).", "rough r²SCAN bands, with their saddles and descents, in our DFT code, 46 runs (175 atoms): 148 to 2,730 s each on 8 vCPUs (AMD EPYC).", "r²SCAN saddle search and single point, in our DFT code, 6 runs (175 atoms): 238 to 331 s each on 8 vCPUs (AMD EPYC).", "single points in HSE06, DD-PBE0, HISS, with the search for lower states, in our DFT code, 7 runs (175 atoms): 734 to 3,996 s each on 16 vCPUs (AMD EPYC, Intel Xeon).", "HSE06 saddle search and single point, in our DFT code, 4 runs (175 atoms): 658 to 2,289 s each on 16 vCPUs (AMD EPYC, Intel Xeon).", "r²SCAN relaxation and single point, in our DFT code, 5 runs (175 atoms): 216 to 510 s each on 8 vCPUs (AMD EPYC, Intel Xeon).", "HSE06 relaxation and single point, in our DFT code, 4 runs (175 atoms): 794 to 3,396 s each on 16 vCPUs (Intel Xeon).", "the whole cell's rough r²SCAN force constants, by finite differences, in our DFT code, 2 runs (175 atoms): 17,871 to 18,013 s each on 4 vCPUs (AMD EPYC).", "the whole cell's rough r²SCAN force constants, by finite differences, in our DFT code, 6 runs (175 atoms): 197 to 234 s each on one H100.", "HSE06 saddle search and single point, in our DFT code (175 atoms): 34 s on one H100.", "single points in HSE06, DD-PBE0, HISS, with the search for lower states, in our DFT code, 3 runs (175 atoms): 41 to 47 s each on one H100.", "HSE06 relaxation and single point, in our DFT code (175 atoms): 30 s on one H100.", "single points in r²SCAN, HSE06, DD-PBE0, HISS, with the search for lower states, in our DFT code, 2 runs (175 atoms): 59 to 65 s each on one H100."]}